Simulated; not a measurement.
{"material": "Si₀.₅Ge₀.₄₃₇₅Sn₀.₀₆₂₅/Si₀.₂₁₈₇₅Ge₀.₇₈₁₂₅ on Si₀.₂₅Ge₀.₇₅(001)", "family": "junctions of silicon, germanium and tin", "design": {"substrate": "Si0.25Ge0.75", "face": "001", "first": "Si0.5Ge0.4375Sn0.0625", "second": "Si0.21875Ge0.78125"}, "junction": "Si₀.₅Ge₀.₄₃₇₅Sn₀.₀₆₂₅/Si₀.₂₁₈₇₅Ge₀.₇₈₁₂₅ on Si₀.₂₅Ge₀.₇₅(001)", "substrate": "Si0.25Ge0.75", "face": "001", "method": "VASP. Each layer is strained to the substrate's lattice and relaxed in r²SCAN+rVV10. Its band edges are HSE06's, plus the shift that spin–orbit coupling gives the valence edge in r²SCAN. A superlattice of the two, relaxed in r²SCAN, lines them up. An alloy's conduction edge is the centre of its lowest unfolded valley. Its valence edge comes from the centre of its cell's three top levels, split again by the standard three-band formula, with its parents' calculated splitting under this strain and the cell's own strength of spin–orbit coupling.", "check_against_measurements": {"summary": "Against 19 measured junctions on (001), the barrier for holes missed by 0.10 eV on average, which passed narrowly. Most were measured by only one laboratory each, 17 have pure silicon as one side, and only three differ in tin, by up to 10%. The four barriers for electrons all join silicon to alloys with at most 35% germanium, so those in germanium-rich or tin alloys are unchecked, as are junctions of germanium with its tin alloys, the (110) face and the gaps.", "properties": {"barrier for holes": {"bar": "met", "least_change_taken_as_resolved": "0.2 eV"}, "barrier for electrons": {"bar": "missed, with only four measured junctions against the six needed, though those were 0.05 eV off on average", "least_change_taken_as_resolved": "0.2 eV"}}}, "limits": "The atoms are at rest and the interfaces abrupt. Each layer is taken as coherent and uniform, whether or not it could be grown so. This method's gaps are mostly too small, by up to about 0.3 eV in cubic III–V compounds, 0.5 in cubic II–VI ones and 0.9 in ZnO, so it can close a narrow gap that is really open. Against the centre of the top levels in cells of 256 atoms, in r²SCAN without spin–orbit coupling, an alloy's valence edge was mostly within 0.04 eV, but up to 0.12 too low in alloys of very unlike anions, whose highest, partly localised level lay up to 0.18 above it. The small cell also mixes the valleys, so the conduction edge can lie 0.3 eV above the cell's lowest level, and is then uncertain by about 0.1.", "definition": "A barrier is the step in energy that a carrier meets in passing from the first layer into the second, as the mean of the superlattice's two interfaces. For electrons it is the second layer's conduction edge less the first's, and for holes the first layer's valence edge less the second's.", "barriers_eV": {"HSE06": {"electrons": 0.204, "holes": -0.153}, "HSE06 with spin–orbit coupling": {"electrons": 0.204, "holes": -0.161}}, "alignment_as_calculated": "of type II, with electrons in the first layer and holes in the second, whose edges lie 0.73 eV apart, though its smaller barrier is near enough to zero for the method's error to change the type", "first_layer": {"material": "Si0.5Ge0.4375Sn0.0625", "cell": "one special quasirandom structure of 32 atoms", "unstrained_a_by_Vegards_law_A": 5.596, "mean_strain_in_plane_percent": 0.0, "strain_along_growth_axis_percent": -0.22, "mean_tensile_stress_in_plane_GPa": 0.2, "mean_bond_lengths_A": {"Ge–Ge": 2.454, "Ge–Sn": 2.576, "Si–Ge": 2.401, "Si–Si": 2.371, "Si–Sn": 2.539}, "band_gap_eV": {"HSE06": 0.967, "HSE06 with spin–orbit coupling": 0.896}, "HSE06_valleys_above_conduction_edge_eV": {"Δ": [0.07, 0.07, 0.0], "X": [0.14, 0.15, 0.11], "L": [0.37, 0.37, 0.38, 0.41], "Γ": [1.28]}, "splitting_of_top_two_valence_bands_from_its_parents_under_this_strain_eV": 0.0, "small_cells_own_highest_level_above_the_valence_edge_eV": 0.028, "structure_before_relaxing": {"cell_A": [[7.914, 0.0, 0.0], [0.0, 7.914, 0.0], [0.0, 0.0, 11.192]], "symbols": ["Ge", "Sn", "Si", "Si", "Ge", "Ge", "Si", "Si", "Ge", "Si", "Si", "Ge", "Si", "Ge", "Ge", "Ge", "Ge", "Si", "Si", "Si", "Si", "Sn", "Ge", "Si", "Si", "Si", "Ge", "Ge", "Si", "Ge", "Si", "Ge"], "positions_A": [[0.0, 0.0, 0.7], [1.978, 0.0, 2.098], [1.978, 1.978, 3.498], [0.0, 1.978, 4.896], [0.0, 0.0, 6.296], [1.978, 0.0, 7.694], [1.978, 1.978, 9.094], [0.0, 1.978, 10.492], [0.0, 3.957, 0.7], [1.978, 3.957, 2.098], [1.978, 5.935, 3.498], [0.0, 5.935, 4.896], [0.0, 3.957, 6.296], [1.978, 3.957, 7.694], [1.978, 5.935, 9.094], [0.0, 5.935, 10.492], [3.957, 0.0, 0.7], [5.935, 0.0, 2.098], [5.935, 1.978, 3.498], [3.957, 1.978, 4.896], [3.957, 0.0, 6.296], [5.935, 0.0, 7.694], [5.935, 1.978, 9.094], [3.957, 1.978, 10.492], [3.957, 3.957, 0.7], [5.935, 3.957, 2.098], [5.935, 5.935, 3.498], [3.957, 5.935, 4.896], [3.957, 3.957, 6.296], [5.935, 3.957, 7.694], [5.935, 5.935, 9.094], [3.957, 5.935, 10.492]]}, "structure_after_relaxing": {"cell_A": [[7.914, 0.0, 0.0], [0.0, 7.914, 0.0], [0.0, 0.0, 11.167]], "symbols": ["Ge", "Sn", "Si", "Si", "Ge", "Ge", "Si", "Si", "Ge", "Si", "Si", "Ge", "Si", "Ge", "Ge", "Ge", "Ge", "Si", "Si", "Si", "Si", "Sn", "Ge", "Si", "Si", "Si", "Ge", "Ge", "Si", "Ge", "Si", "Ge"], "positions_A": [[-0.107, 0.034, 0.631], [1.977, 0.013, 2.142], [1.985, 2.119, 3.579], [-0.008, 2.04, 4.849], [0.088, 0.034, 6.173], [2.009, 0.049, 7.672], [1.985, 1.991, 9.113], [0.024, 2.013, 10.463], [0.02, 3.919, 0.758], [2.01, 3.943, 2.12], [1.986, 5.799, 3.522], [0.023, 5.869, 4.868], [-0.016, 3.921, 6.278], [1.979, 3.912, 7.649], [1.988, 5.927, 9.056], [-0.026, 5.896, 10.467], [4.061, 0.032, 0.632], [5.934, 0.046, 2.106], [5.927, 1.989, 3.495], [3.962, 2.014, 4.875], [3.867, 0.037, 6.175], [5.91, -0.004, 7.678], [5.93, 2.099, 9.168], [3.933, 2.037, 10.488], [3.943, 3.917, 0.755], [5.909, 3.913, 2.096], [5.925, 5.93, 3.44], [3.93, 5.903, 4.898], [3.972, 3.923, 6.279], [5.935, 3.968, 7.645], [5.929, 5.82, 9.112], [3.985, 5.866, 10.495]]}}, "second_layer": {"material": "Si0.21875Ge0.78125", "cell": "one special quasirandom structure of 32 atoms", "unstrained_a_by_Vegards_law_A": 5.602, "mean_strain_in_plane_percent": -0.11, "strain_along_growth_axis_percent": -0.06, "mean_tensile_stress_in_plane_GPa": -0.0, "mean_bond_lengths_A": {"Ge–Ge": 2.441, "Si–Ge": 2.4, "Si–Si": 2.369}, "band_gap_eV": {"HSE06": 1.018, "HSE06 with spin–orbit coupling": 0.938}, "HSE06_valleys_above_conduction_edge_eV": {"Δ": [0.01, 0.01, 0.0], "L": [0.07, 0.06, 0.06, 0.04], "X": [0.13, 0.13, 0.09], "Γ": [0.59]}, "splitting_of_top_two_valence_bands_from_its_parents_under_this_strain_eV": 0.011, "small_cells_own_highest_level_above_the_valence_edge_eV": 0.001, "structure_before_relaxing": {"cell_A": [[7.914, 0.0, 0.0], [0.0, 7.914, 0.0], [0.0, 0.0, 11.215]], "symbols": ["Ge", "Si", "Ge", "Si", "Ge", "Si", "Ge", "Si", "Ge", "Ge", "Si", "Ge", "Ge", "Ge", "Ge", "Ge", "Si", "Si", "Ge", "Ge", "Ge", "Ge", "Ge", "Ge", "Ge", "Ge", "Ge", "Ge", "Ge", "Ge", "Ge", "Ge"], "positions_A": [[0.0, 0.0, 0.701], [1.978, 0.0, 2.103], [1.978, 1.978, 3.505], [0.0, 1.978, 4.907], [0.0, 0.0, 6.309], [1.978, 0.0, 7.711], [1.978, 1.978, 9.112], [0.0, 1.978, 10.514], [0.0, 3.957, 0.701], [1.978, 3.957, 2.103], [1.978, 5.935, 3.505], [0.0, 5.935, 4.907], [0.0, 3.957, 6.309], [1.978, 3.957, 7.711], [1.978, 5.935, 9.112], [0.0, 5.935, 10.514], [3.957, 0.0, 0.701], [5.935, 0.0, 2.103], [5.935, 1.978, 3.505], [3.957, 1.978, 4.907], [3.957, 0.0, 6.309], [5.935, 0.0, 7.711], [5.935, 1.978, 9.112], [3.957, 1.978, 10.514], [3.957, 3.957, 0.701], [5.935, 3.957, 2.103], [5.935, 5.935, 3.505], [3.957, 5.935, 4.907], [3.957, 3.957, 6.309], [5.935, 3.957, 7.711], [5.935, 5.935, 9.112], [3.957, 5.935, 10.514]]}, "structure_after_relaxing": {"cell_A": [[7.914, 0.0, 0.0], [0.0, 7.914, 0.0], [0.0, 0.0, 11.197]], "symbols": ["Ge", "Si", "Ge", "Si", "Ge", "Si", "Ge", "Si", "Ge", "Ge", "Si", "Ge", "Ge", "Ge", "Ge", "Ge", "Si", "Si", "Ge", "Ge", "Ge", "Ge", "Ge", "Ge", "Ge", "Ge", "Ge", "Ge", "Ge", "Ge", "Ge", "Ge"], "positions_A": [[0.004, 0.023, 0.729], [1.996, -0.017, 2.1], [1.955, 1.947, 3.493], [0.005, 1.962, 4.886], [0.032, 0.024, 6.292], [1.971, 0.008, 7.699], [1.955, 1.942, 9.11], [0.009, 1.964, 10.51], [0.01, 3.933, 0.676], [1.97, 3.978, 2.123], [1.977, 5.968, 3.467], [0.03, 5.953, 4.864], [0.004, 3.934, 6.256], [1.973, 3.947, 7.703], [1.978, 5.969, 9.08], [0.005, 5.949, 10.503], [3.953, 0.001, 0.755], [5.918, 0.007, 2.078], [5.959, 1.94, 3.499], [3.953, 1.967, 4.893], [3.927, 0.001, 6.322], [5.945, 0.006, 7.693], [5.959, 1.971, 9.135], [3.948, 1.94, 10.533], [3.948, 3.956, 0.707], [5.945, 3.947, 2.099], [5.936, 5.969, 3.469], [3.927, 5.949, 4.87], [3.952, 3.958, 6.286], [5.94, 3.952, 7.698], [5.935, 5.944, 9.104], [3.952, 5.974, 10.526]]}}, "superlattice_before_relaxing": {"cell_A": [[7.914, 0.0, 0.0], [0.0, 7.914, 0.0], [0.0, 0.0, 33.547]], "symbols": ["Ge", "Sn", "Si", "Si", "Ge", "Ge", "Si", "Si", "Ge", "Si", "Si", "Ge", "Si", "Ge", "Ge", "Ge", "Ge", "Si", "Si", "Si", "Si", "Sn", "Ge", "Si", "Si", "Si", "Ge", "Ge", "Si", "Ge", "Si", "Ge", "Ge", "Sn", "Si", "Si", "Ge", "Si", "Si", "Ge", "Ge", "Si", "Si", "Si", "Si", "Si", "Ge", "Ge", "Ge", "Si", "Ge", "Si", "Ge", "Si", "Ge", "Si", "Ge", "Ge", "Si", "Ge", "Ge", "Ge", "Ge", "Ge", "Si", "Si", "Ge", "Ge", "Ge", "Ge", "Ge", "Ge", "Ge", "Ge", "Ge", "Ge", "Ge", "Ge", "Ge", "Ge", "Ge", "Si", "Ge", "Si", "Ge", "Ge", "Si", "Ge", "Si", "Si", "Ge", "Ge", "Ge", "Ge", "Ge", "Ge"], "positions_A": [[7.807, 0.034, 0.631], [1.977, 0.013, 2.142], [1.985, 2.119, 3.579], [7.906, 2.04, 4.849], [0.088, 0.034, 6.173], [2.009, 0.049, 7.672], [1.985, 1.991, 9.113], [0.024, 2.013, 10.463], [0.02, 3.919, 0.758], [2.01, 3.943, 2.12], [1.986, 5.799, 3.522], [0.023, 5.869, 4.868], [7.898, 3.921, 6.278], [1.979, 3.912, 7.649], [1.988, 5.927, 9.056], [7.888, 5.896, 10.467], [4.061, 0.032, 0.632], [5.934, 0.046, 2.106], [5.927, 1.989, 3.495], [3.962, 2.014, 4.875], [3.867, 0.037, 6.175], [5.91, 7.91, 7.678], [5.93, 2.099, 9.168], [3.933, 2.037, 10.488], [3.943, 3.917, 0.755], [5.909, 3.913, 2.096], [5.925, 5.93, 3.44], [3.93, 5.903, 4.898], [3.972, 3.923, 6.279], [5.935, 3.968, 7.645], [5.929, 5.82, 9.112], [3.985, 5.866, 10.495], [7.807, 0.034, 11.798], [1.977, 0.013, 13.31], [1.985, 2.119, 14.746], [7.906, 2.04, 16.017], [0.02, 3.919, 11.926], [2.01, 3.943, 13.287], [1.986, 5.799, 14.689], [0.023, 5.869, 16.036], [4.061, 0.032, 11.8], [5.934, 0.046, 13.274], [5.927, 1.989, 14.662], [3.962, 2.014, 16.042], [3.943, 3.917, 11.923], [5.909, 3.913, 13.263], [5.925, 5.93, 14.608], [3.93, 5.903, 16.066], [0.004, 0.023, 17.48], [1.996, 7.897, 18.851], [1.955, 1.947, 20.244], [0.005, 1.962, 21.637], [0.032, 0.024, 23.043], [1.971, 0.008, 24.45], [1.955, 1.942, 25.861], [0.009, 1.964, 27.261], [0.01, 3.933, 17.427], [1.97, 3.978, 18.875], [1.977, 5.968, 20.218], [0.03, 5.953, 21.615], [0.004, 3.934, 23.007], [1.973, 3.947, 24.454], [1.978, 5.969, 25.832], [0.005, 5.949, 27.255], [3.953, 0.001, 17.506], [5.918, 0.007, 18.829], [5.959, 1.94, 20.25], [3.953, 1.967, 21.644], [3.927, 0.001, 23.073], [5.945, 0.006, 24.444], [5.959, 1.971, 25.886], [3.948, 1.94, 27.284], [3.948, 3.956, 17.458], [5.945, 3.947, 18.85], [5.936, 5.969, 20.22], [3.927, 5.949, 21.621], [3.952, 3.958, 23.037], [5.94, 3.952, 24.449], [5.935, 5.944, 25.855], [3.952, 5.974, 27.278], [0.004, 0.023, 28.677], [1.996, 7.897, 30.048], [1.955, 1.947, 31.442], [0.005, 1.962, 32.834], [0.01, 3.933, 28.624], [1.97, 3.978, 30.072], [1.977, 5.968, 31.415], [0.03, 5.953, 32.812], [3.953, 0.001, 28.703], [5.918, 0.007, 30.027], [5.959, 1.94, 31.448], [3.953, 1.967, 32.841], [3.948, 3.956, 28.655], [5.945, 3.947, 30.047], [5.936, 5.969, 31.418], [3.927, 5.949, 32.818]]}, "superlattice_after_relaxing": {"cell_A": [[7.914, 0.0, 0.0], [0.0, 7.914, 0.0], [0.0, 0.0, 33.547]], "symbols": ["Ge", "Sn", "Si", "Si", "Ge", "Ge", "Si", "Si", "Ge", "Si", "Si", "Ge", "Si", "Ge", "Ge", "Ge", "Ge", "Si", "Si", "Si", "Si", "Sn", "Ge", "Si", "Si", "Si", "Ge", "Ge", "Si", "Ge", "Si", "Ge", "Ge", "Sn", "Si", "Si", "Ge", "Si", "Si", "Ge", "Ge", "Si", "Si", "Si", "Si", "Si", "Ge", "Ge", "Ge", "Si", "Ge", "Si", "Ge", "Si", "Ge", "Si", "Ge", "Ge", "Si", "Ge", "Ge", "Ge", "Ge", "Ge", "Si", "Si", "Ge", "Ge", "Ge", "Ge", "Ge", "Ge", "Ge", "Ge", "Ge", "Ge", "Ge", "Ge", "Ge", "Ge", "Ge", "Si", "Ge", "Si", "Ge", "Ge", "Si", "Ge", "Si", "Si", "Ge", "Ge", "Ge", "Ge", "Ge", "Ge"], "positions_A": [[7.802, 0.037, 0.653], [1.969, 0.019, 2.165], [1.984, 2.139, 3.572], [7.905, 2.05, 4.845], [0.089, 0.039, 6.172], [2.009, 0.053, 7.674], [1.986, 1.994, 9.118], [0.028, 2.019, 10.472], [-0.006, 3.928, 0.711], [2.004, 3.944, 2.079], [1.979, 5.786, 3.513], [0.029, 5.863, 4.879], [7.898, 3.919, 6.287], [1.979, 3.909, 7.653], [1.988, 5.924, 9.059], [7.89, 5.886, 10.477], [4.062, 0.005, 0.676], [5.937, 0.034, 2.129], [5.925, 1.998, 3.487], [3.961, 2.023, 4.871], [3.865, 0.039, 6.17], [5.908, 7.91, 7.683], [5.929, 2.103, 9.179], [3.929, 2.043, 10.496], [3.962, 3.956, 0.733], [5.909, 3.932, 2.09], [5.931, 5.926, 3.461], [3.923, 5.897, 4.897], [3.97, 3.923, 6.284], [5.934, 3.967, 7.651], [5.928, 5.813, 9.122], [3.982, 5.855, 10.505], [7.808, 0.033, 11.792], [1.979, 0.005, 13.299], [1.989, 2.075, 14.782], [7.897, 1.99, 16.034], [0.031, 3.914, 11.956], [2.014, 3.937, 13.351], [1.993, 5.826, 14.731], [-0.006, 5.916, 16.03], [4.061, 0.032, 11.791], [5.932, 0.049, 13.256], [5.928, 1.97, 14.67], [3.977, 1.959, 16.066], [3.933, 3.911, 11.951], [5.907, 3.904, 13.278], [5.923, 5.942, 14.586], [3.964, 5.95, 16.078], [0.005, 0.022, 17.428], [1.999, 7.905, 18.809], [1.954, 1.945, 20.222], [0.009, 1.956, 21.626], [0.036, 0.021, 23.033], [1.97, 0.006, 24.441], [1.953, 1.937, 25.853], [0.015, 1.959, 27.264], [-0.03, 3.928, 17.438], [1.975, 3.968, 18.836], [1.984, 5.968, 20.178], [0.036, 5.958, 21.588], [0.005, 3.936, 22.988], [1.972, 3.947, 24.444], [1.977, 5.973, 25.823], [0.011, 5.956, 27.255], [3.956, 0.03, 17.45], [5.918, 0.011, 18.789], [5.962, 1.923, 20.247], [3.95, 1.959, 21.632], [3.923, 0.0, 23.067], [5.946, 0.004, 24.437], [5.96, 1.969, 25.886], [3.941, 1.936, 27.284], [3.988, 3.922, 17.449], [5.94, 3.942, 18.883], [5.931, 5.986, 20.207], [3.921, 5.955, 21.605], [3.953, 3.957, 23.022], [5.942, 3.953, 24.442], [5.936, 5.945, 25.856], [3.945, 5.98, 27.275], [0.007, 0.023, 28.698], [2.002, 7.896, 30.082], [1.959, 1.95, 31.479], [-0.024, 1.987, 32.832], [0.027, 3.935, 28.615], [1.969, 3.98, 30.097], [1.981, 5.966, 31.462], [-0.001, 5.934, 32.827], [3.949, 0.0, 28.715], [5.912, 0.009, 30.046], [5.954, 1.981, 31.425], [3.98, 2.018, 32.862], [3.931, 3.959, 28.646], [5.944, 3.952, 29.998], [5.932, 5.938, 31.4], [3.957, 5.902, 32.847]]}, "run_times": ["r²SCAN+rVV10 relaxation of a strained layer in VASP, 2 runs (32 atoms): 1,466 to 1,513 s each on 16 vCPUs (AMD EPYC).", "r²SCAN and HSE06 levels of a strained layer in VASP, 2 runs (32 atoms): 2,012 to 3,277 s each on 16 vCPUs (AMD EPYC).", "r²SCAN levels of a strained layer, without and with spin–orbit coupling, in VASP, 2 runs (32 atoms): 566 to 674 s each on 16 vCPUs (AMD EPYC).", "r²SCAN relaxation of the superlattice in VASP (96 atoms): 953 s on 60 vCPUs (AMD EPYC)."]}